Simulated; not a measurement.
{"formula": "RbNa2SnF8", "space_group": "P2/m", "property": "refractive index and optical absorption", "method": {"name": "r²SCAN by independent particles, moved to HSE06's gap, without excitons, local fields, phonons or spin–orbit coupling", "program": "dft", "known_error": "We have no test on magnets, and in our tests on 54 other crystals with direct gaps over 1.2 eV, it missed the refractive index measured below the gap by 3% on average."}, "notes": ["In a magnet one shift for all transitions is crude, and those within an ion's own shell, which colour many such crystals, are missing.", "The onsets share the error of HSE06's gap. We have no test on such magnets, and in our tests on 44 magnetic insulators of 3d metals HSE06 missed the measured gap by 0.7 eV on average.", "The remaining notes are on the crystal's structure and ground state.", "Where the moments lie on non-metals, the gap in r²SCAN can be far narrower than a hybrid functional's.", "r²SCAN can choose the wrong magnetic order, or give one to a crystal that really has none."], "caution": "Some of these results are doubtful; see the notes after them.", "values": {"refractive_index_at_long_wavelengths": 1.39, "electronic_permittivity": 1.94, "refractive_index_at_589_nm": 1.4, "refractive_index_at_589_nm_by_polarisation": {"at 9° from c": 1.36, "along b": 1.36, "nearly perpendicular to the bc plane": 1.49}, "birefringence_at_long_wavelengths": 0.117, "birefringence_at_589_nm": 0.136, "abbe_number": 43, "onset_of_direct_absorption_at_1_per_μm_eV": 4.56, "onset_above_band_gap_eV": 0.02, "onset_of_direct_absorption_at_10_per_μm_eV": 4.86, "direct_absorption_at_589_nm_per_μm": 0, "efficiency_of_an_ideal_solar_cell_0.5_μm_thick_by_direct_absorption_percent": 0.0}, "structure": {"cell": {"a": 4.975, "b": 7.757, "c": 5.043, "beta": 90.63}, "sites": [["Rb", "1a", 0, 0, 0], ["Na", "2l", 0.5, 0.2806, 0.5], ["Sn", "1b", 0, 0.5, 0], ["F", "2m", 0.3059, 0, 0.4728], ["F", "2n", 0.2508, 0.5, 0.3073], ["F", "4o", 0.2151, 0.3149, 0.8375]], "relaxed_in": "r²SCAN", "starting_structure": "a calculated one from the Alexandria database"}, "ground_state": {"method": "r²SCAN", "program": "dft", "energy_above_hull_meV_per_atom": 24, "magnetic_order": "antiferromagnetic"}, "notes_on_the_results": {"notes": ["Every transition is moved up by 1.98 eV, which makes the least direct gap 4.56 eV, as in HSE06. That is also its band gap, to within 0.02 eV.", "The transition across r²SCAN's least direct gap is forbidden or nearly so: its Kane energy 2|p|²/m is under 0.01 eV. No transition at that point up to 3.0 eV higher has a mean Kane energy of 1 eV.", "Some polarisation reaches 1 per μm at 4.56 eV, but from 6.34 to 8.10 eV none does, and only at 8.93 eV do they all. The first polarisation lies at 29° from c and the last along b, 90° apart. In between, the strongest absorption falls back to 0.00 per μm, at 6.65 eV.", "Up to 12 eV, the mean ε₂, smoothed by 0.1 eV, has peaks of 0.69 at 4.9 eV, 3.0 at 5.8 eV and 0.77 at 10.0 eV.", "A weaker band lies below the main absorption, and the onset at 1 per μm may be either's.", "The remaining notes are on the crystal's structure and ground state.", "The crystal's relaxation began in space group P-1 with 12 atoms in the primitive cell, and ended within 0.03 Å of the higher symmetry of space group P2/m."]}, "run_times": {"this_property": ["HSE06 single point with band energies (24 atoms, 24 k-points, bands at 4 k-points, spin-polarised): 47 s on 16 vCPUs (Intel Xeon).", "r²SCAN single point with independent-particle optics (24 atoms, 96 k-points, 177 bands, k·p interpolation between the k-points, spin-polarised): 1.9 min on 16 vCPUs (Intel Xeon).", "r²SCAN single point with independent-particle optics (24 atoms, 96 k-points, 1 k-point for the optics, 40 empty bands, spin-polarised): 77 s on 16 vCPUs (Intel Xeon).", "Together these used 63 vCPU-minutes."]}}